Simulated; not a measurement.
{"formula": "Tl2HgGeTe4", "space_group": "I-42m", "property": "Seebeck coefficient against doping and temperature", "of": {"carriers": "electrons"}, "method": {"name": "Boltzmann equation at a constant relaxation time, on HSE06's bands with spin–orbit coupling, as our own script fitted them to its levels and r²SCAN's", "program": "The DFT code and BoltzTraP2 26.3.1", "known_error": "In our tests on five undoped semimetals at 300 K, it had the wrong sign in two, and missed the measured coefficients by 8 to 79 μV/K, while it gave another, Fe₂VAl, a false gap of about 1 eV. In later tests with the DFT code on ScAs and WSi₂, whose bands overlap by over 1 eV, it had the right signs, and missed their small coefficients by up to 7 μV/K. In our tests on 16 doped crystals with gaps under 1 eV in r²SCAN, it missed 66 measured coefficients by 20 μV/K in the median, and nine in ten by under 70."}, "notes": ["BoltzTraP2 interpolated the bands from 220 k-points that symmetry leaves distinct, and misses further points near the edges by about 1 meV.", "The undoped values hang on the gap, and the coefficient above all on the assumption that electrons and holes have the same relaxation time. At 300 K they hold only for a perfect crystal, since a real one's defects can outnumber so few carriers.", "Each mass is that of one parabolic band with as many electrons and the same conductivity or Seebeck coefficient. Those are of the electrons alone, and count the undoped crystal's own among them.", "The values without an axis are for grains of all orientations side by side.", "While one sign of carrier conducts, the coefficient depends on how the relaxation time changes with energy, and not on its length. The second set of values has scattering in proportion to the density of states, which in doped crystals missed measurements by more, nearly always falling short, and sometimes had the wrong sign.", "Doping only moves the Fermi level in the static crystal's bands, which is crude at 10²¹ per cm³. Phonon drag and polarons are left out, and whether the crystal can be so doped or so heated isn't calculated.", "The remaining notes are on the crystal's structure and ground state.", "The ground state's two gaps alone don't show whether spin–orbit coupling has inverted the bands."], "caution": "The crystal's structure or ground state is in some doubt; see the notes after the results.", "values": {"net_doping_per_cm3": [1e+18, 1e+19, 1e+20, 1e+21], "seebeck_coefficient_microvolt_per_K": {"300 K": [-370, -184, -64, -32], "600 K": [-301, -278, -131, -57], "900 K": [-187, -265, -188, -78]}, "seebeck_coefficient_with_scattering_by_density_of_states_microvolt_per_K": {"300 K": [-315, -134, -8, -10], "600 K": [-282, -205, -43, -1], "900 K": [-168, -197, -84, 0]}, "seebeck_coefficient_by_axis_microvolt_per_K": {"a": {"300 K": [-370, -183, -64, -33], "600 K": [-255, -277, -132, -59], "900 K": [-139, -243, -189, -80]}, "c": {"300 K": [-369, -184, -65, -30], "600 K": [-388, -281, -131, -54], "900 K": [-289, -305, -187, -74]}}, "conductivity_over_relaxation_time_1e18_per_ohm_m_s": {"300 K": [0.17, 1.7, 14, 66], "600 K": [0.3, 1.5, 12, 64], "900 K": [1.2, 1.7, 10, 59]}, "conductivity_over_relaxation_time_by_axis_1e18_per_ohm_m_s": {"a": {"300 K": [0.16, 1.6, 13, 62], "600 K": [0.29, 1.4, 11, 60], "900 K": [1.2, 1.7, 9.7, 56]}, "c": {"300 K": [0.2, 1.9, 16, 74], "600 K": [0.31, 1.7, 14, 71], "900 K": [1.1, 1.9, 12, 66]}}, "undoped_seebeck_coefficient_microvolt_per_K": {"300 K": -324, "600 K": -205, "900 K": -170}, "undoped_seebeck_coefficient_with_scattering_by_density_of_states_microvolt_per_K": {"300 K": -439, "600 K": -236, "900 K": -159}, "undoped_seebeck_coefficient_by_axis_microvolt_per_K": {"a": {"300 K": -198, "600 K": -132, "900 K": -120}, "c": {"300 K": -618, "600 K": -373, "900 K": -282}}, "undoped_conductivity_over_relaxation_time_1e18_per_ohm_m_s": {"300 K": 0.0038, "600 K": 0.23, "900 K": 1.1}, "undoped_conductivity_over_relaxation_time_by_axis_1e18_per_ohm_m_s": {"a": {"300 K": 0.004, "600 K": 0.24, "900 K": 1.2}, "c": {"300 K": 0.0034, "600 K": 0.21, "900 K": 1.1}}, "undoped_carriers_of_each_sign_per_cm3": {"300 K": 1.6e+16, "600 K": 1.1e+18, "900 K": 6.7e+18}, "fermi_level_above_the_conduction_band_bottom_eV": {"300 K": [-0.05, 0.03, 0.17, 0.42], "600 K": [-0.13, -0.03, 0.14, 0.41], "900 K": [-0.14, -0.09, 0.09, 0.39]}, "conductivity_mass_in_electron_masses": {"300 K": [0.16, 0.17, 0.2, 0.43], "600 K": [0.19, 0.19, 0.23, 0.44], "900 K": [0.23, 0.24, 0.27, 0.47]}, "seebeck_mass_in_electron_masses": {"300 K": [0.38, 0.39, 0.47, 1.1], "600 K": [0.44, 0.45, 0.55, 0.97], "900 K": [0.55, 0.55, 0.63, 0.9]}, "highest_power_factor_over_relaxation_time_1e10_W_per_m_K2_s": {"300 K": 7.7, "600 K": 25, "900 K": 45}, "doping_at_that_power_factor_per_cm3": {"300 K": 6e+20, "600 K": 4e+20, "900 K": 4e+20}, "seebeck_coefficient_at_that_power_factor_microvolt_per_K": {"300 K": -41, "600 K": -83, "900 K": -121}, "with_a_coefficient_of_at_least_100_microvolt_per_K": {"highest_power_factor_over_relaxation_time_1e10_W_per_m_K2_s": {"300 K": 6.1, "600 K": 24}, "doping_at_that_power_factor_per_cm3": {"300 K": 2e+19, "600 K": 2e+20}, "seebeck_coefficient_at_that_power_factor_microvolt_per_K": {"300 K": -129, "600 K": -100}}, "gap_of_these_bands_eV": 0.32}, "structure": {"cell": {"a": 8.421, "c": 7.121}, "sites": [["Tl", "4c", 0, 0.5, 0], ["Hg", "2a", 0, 0, 0], ["Ge", "2b", 0, 0, 0.5], ["Te", "8i", 0.1749, 0.1749, 0.2763]], "relaxed_in": "r²SCAN+rVV10", "starting_structure": "a measured one from the Crystallography Open Database"}, "ground_state": {"method": "r²SCAN+rVV10", "program": "dft", "energy_above_hull_meV_per_atom": 0, "magnetic_order": "none"}, "notes_on_the_results": {"notes": ["The bands are r²SCAN's, corrected by a fit to HSE06's own levels at 36 k-points. Near the edges the fit misses a point that is left out of it by about 2 meV, on average.", "The bands have a gap of 0.32 eV, against a gap of 0.11 eV in r²SCAN with spin–orbit coupling.", "Within 0.3 eV of their bottom, the conduction bands have minima at a point near k = (0.5, 0.49, 0.26) (4 valleys) and at a point near k = (0, 0, 0.81) (2 valleys, 0.19 eV higher). Here k is in the reciprocal axes of the conventional cell. Valleys with a barrier of under 15 meV between them count as one.", "The undoped crystal's own electrons and holes change the coefficient by 10 μV/K or more up to 10¹⁸ per cm³ at 600 K and up to 10¹⁹ at 900 K, and the second set's often at heavier doping and lower temperature too. Those values hang on the gap, and on giving electrons and holes the same relaxation time.", "The highest power factor is sought among the dopings of 10¹⁷ to 10²¹ per cm³ that give the coefficient the carriers' own sign, and leave the Fermi level within 0.5 eV of the gap. At 300 and 600 K its coefficient is under 100 μV/K in size, so the carriers' own conduction of heat would leave a poor thermoelectric.", "The remaining notes are on the crystal's structure and ground state.", "In r²SCAN+rVV10, a gap as narrow as this crystal's is often half the real one, or less."]}, "run_times": {"this_property": ["r²SCAN single point, 2 runs (8 atoms): 9 s (32 k-points) and 23 s (192 k-points) on 4 vCPUs (AMD EPYC).", "r²SCAN single point with band energies, 3 runs (8 atoms, 5×5×5 k-mesh): from 19 s (bands at 10 k-points) to 35 s (bands at 60 k-points) on 4 vCPUs (AMD EPYC), summing to 76 s.", "r²SCAN+SOC single point with band energies, 4 runs (8 atoms, 72 k-points): from 22 s (bands at 27 k-points) to 55 s (bands at 85 k-points) on 16 vCPUs (Intel Xeon), summing to 2.7 min.", "r²SCAN+SOC single point with band energies, 2 runs (8 atoms, 72 k-points, bands at 6 k-points): 18 to 19 s each on 4 vCPUs (AMD EPYC).", "Gaussian-process model of a hybrid's correction to the bands, 3 runs: 1 to 2 s each on 4 vCPUs (AMD EPYC), summing to 4 s.", "HSE06+SOC single point with band energies, 3 runs (8 atoms, 3×3×3 k-mesh, light settings): from 2.0 min to 3.8 min (both of those: bands at 9 k-points) on 16 vCPUs, summing to 7.8 min.", "BoltzTraP2, band interpolation and Boltzmann transport (8 atoms, 12 bands, 220 irreducible k-points): 10 s on 4 vCPUs (AMD EPYC).", "BoltzTraP2, band interpolation and search for valleys (8 atoms, 12 bands, 220 irreducible k-points): 8 s on 4 vCPUs (AMD EPYC).", "Together these used 3.0 vCPU-hours."]}}